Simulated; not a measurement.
{"formula": "K3Ag3CdBr8", "space_group": "R-3m", "property": "spin–orbit splittings at the band edges", "method": {"name": "r²SCAN with spin–orbit coupling", "program": "dft", "known_error": "In our tests on 11 semiconductors with no atom heavier than tellurium, r²SCAN's split-off energies were typically 5% under the measured ones (in Carrier and Wei, arXiv:cond-mat/0403409), while its gaps are usually too narrow, and its spin splittings have had only one test against measurement (Sakano et al., arXiv:1205.3005)."}, "notes": ["The bands, and so the gap, were made self-consistent with spin–orbit coupling, with no atom moved.", "The crystal has an inversion, which with time reversal keeps every level twofold, so no band's spins are split.", "Coordinates of k are in the reciprocal axes of the conventional cell.", "The remaining notes are on the crystal's structure and ground state.", "r²SCAN+rVV10 puts Cu's and Ag's filled d levels too high, so such a compound's gap is typically 1 to 2 eV too narrow, and can close."], "caution": "Some of these results are doubtful; see the notes after them.", "structure": {"cell": {"a": 8.391, "c": 22.052}, "sites": [["K", "9d", 0.5, 0, 0.5], ["Ag", "9e", 0.5, 0, 0], ["Cd", "3a", 0, 0, 0], ["Br", "6c", 0, 0, 0.2622], ["Br", "18h", 0.162, 0.838, 0.0695]], "relaxed_in": "r²SCAN+rVV10", "starting_structure": "a calculated one from the Alexandria database"}, "values": {"r²SCAN_gap_without_the_coupling_eV": 2.76, "r²SCAN_gap_with_the_coupling_eV": 2.7, "valence_top_at": "zone-boundary point k = (0, 0, 1.5)", "conduction_bottom_at": "Γ", "valence_spin_splitting_meV": 0, "valence_spin_splitting_coefficient_α_eV_Å": 0, "conduction_spin_splitting_meV": 0, "conduction_spin_splitting_coefficient_α_eV_Å": 0}, "ground_state": {"method": "r²SCAN+rVV10", "program": "dft", "energy_above_hull_meV_per_atom": 38, "magnetic_order": "none"}, "notes_on_the_results": {"notes": ["Without the coupling, the valence edge at the zone-boundary point k = (0, 0, 1.5) has three levels within 47 meV. With it, the second pair of levels there lies 82 meV lower than the first, and the third 111 meV lower. The closest fit to one threefold level has a split-off energy of 90 meV, with the reverse of the coupling's sign in p orbitals. That doesn't count as a value, since without the coupling another level lies only 109 meV beyond them, and may be among those pairs.", "Without the coupling, the conduction edge isn't a threefold level that lies clear of the other bands, so it gets no split-off energy.", "The remaining notes are on the crystal's structure and ground state.", "The crystal's relaxation began in space group C2/m with 15 atoms in the primitive cell, and ended within 0.03 Å of the higher symmetry of space group R-3m."]}, "run_times": {"this_property": ["r²SCAN single point (15 atoms, 3×3×3 k-mesh): 25 s on 4 vCPUs (Intel Xeon).", "r²SCAN single point (15 atoms, 100 k-points): 11 s on 16 vCPUs (Intel Xeon).", "r²SCAN single point with band energies (15 atoms, 3×3×3 k-mesh, bands at 73 k-points): 22 s on 16 vCPUs (AMD EPYC).", "r²SCAN single point with band energies (15 atoms, 3×3×3 k-mesh, bands at 21 k-points): 44 s on 4 vCPUs (Intel Xeon).", "r²SCAN+SOC single point with band energies (15 atoms, 3×3×3 k-mesh, with a search for the band edges over many further k-points): 28 s on 16 vCPUs (Intel Xeon).", "Together these used 21 vCPU-minutes."]}}